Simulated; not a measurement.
{"formula": "MnGe2Te2F2", "space_group": "P-4m2", "property": "electronic permittivity and Born charges", "method": {"name": "HSE06 perturbation theory, with the ions held, on the structure from r²SCAN, in its magnetic order", "program": "dft", "known_error": "In our tests of HSE06 on 15 magnetic insulators, beside four in which it gave no value or didn't finish, the electronic permittivity was typically 6% from the measured one, and no crystal's mean error was much over 10%, except in two compounds of Eu, whose values were 20 and 51% too high."}, "notes": ["The indices and the reflectance, at normal incidence, hold well below the gap and above the vibrations, and the polarisability is by Clausius and Mossotti's relation. A single permittivity is a mean over directions, and the single index and the reflectance follow from the mean electronic permittivity. The principal indices are listed lowest first, and the birefringence is their spread.", "Tensors have x along a and y in the plane of a and b, and a Born tensor is that of the atom at its site's listed position, with a row for each direction of the field. An element's sites are numbered in the structure's order.", "The values leave out spin–orbit coupling.", "The remaining notes are on the crystal's structure and ground state.", "r²SCAN can choose the wrong magnetic order, or give one to a crystal that really has none."], "caution": "Some of these results are doubtful; see the notes after them.", "values": {"electronic_permittivity": 10.1, "refractive_index": 3.18, "principal_refractive_indices": [2.742, 3.376, 3.376], "birefringence": 0.634, "reflectance_below_the_gap": 0.272, "electronic_polarisability_Å3_per_formula_unit": 26.2, "electronic_permittivity_tensor": [[11.4, 0, 0], [0, 11.4, 0], [0, 0, 7.52]], "born_charges_e": [{"site": "Mn", "mean": 1.83, "tensor": [[1.63, 0, 0], [0, 1.63, 0], [0, 0, 2.23]]}, {"site": "Ge", "mean": 4.94, "tensor": [[5.62, 0, 0], [0, 4.87, 0], [0, 0, 4.33]]}, {"site": "Te", "mean": -2.91, "tensor": [[-2.35, 0, 0], [0, -4.46, 0], [0, 0, -1.92]]}, {"site": "F1", "mean": -2.99, "tensor": [[-2.73, 0, 0], [0, -2.73, 0], [0, 0, -3.51]]}, {"site": "F2", "mean": -2.9, "tensor": [[-2.59, 0, 0], [0, -2.59, 0], [0, 0, -3.53]]}]}, "structure": {"cell": {"a": 3.936, "c": 9.434}, "sites": [["Mn", "1a", 0, 0, 0], ["Ge", "2g", 0, 0.5, 0.3561], ["Te", "2g", 0, 0.5, 0.8032], ["F", "1c", 0.5, 0.5, 0.5], ["F", "1d", 0, 0, 0.5]], "relaxed_in": "r²SCAN", "starting_structure": "a calculated one from the Open Quantum Materials Database"}, "ground_state": {"method": "r²SCAN", "program": "dft", "energy_above_hull_meV_per_atom": 435, "magnetic_order": "antiferromagnetic"}, "notes_on_the_results": {"notes": ["Those differ slightly, which adds to the error of any difference between the runs, and can by itself fail a check.", "The field's first k-mesh was too coarse, so HSE06's response is from a finer one.", "Where the gap without exact exchange is narrow or closed, as it is here, HSE06's electronic permittivity can be far off.", "The structure's stability wasn't tested in HSE06. In r²SCAN a vibration at Γ is imaginary, at 164i cm⁻¹.", "The remaining notes are on the crystal's structure and ground state.", "Without a U, the gap in r²SCAN of a compound with moments on an open d shell can be several times too narrow."]}, "run_times": {"this_property": ["HSE06 single point (14 atoms, 32 k-points, spin-polarised): 31 s on 16 vCPUs (AMD EPYC).", "HSE06 DFPT permittivity and Born charges with their ground state (14 atoms, 32 k-points, spin-polarised): 23 min on 32 vCPUs (AMD EPYC).", "PBEsol+U single point, 5 runs (14 atoms, spin-polarised): from 6 s (25 k-points, light settings) to 17 s (147 k-points) on 4 vCPUs (AMD EPYC), summing to 58 s.", "PBEsol+U search for the lowest filling of the orbitals, 2 runs (14 atoms, 9 k-points, spin-polarised, light settings): 7 s each on 4 vCPUs (AMD EPYC).", "PBEsol+U single point with band energies (14 atoms, 147 k-points, bands at 60 k-points, spin-polarised): 20 s on 16 vCPUs (AMD EPYC).", "PBEsol+U single point with band energies (14 atoms, 147 k-points, bands at 18 k-points, spin-polarised): 25 s on 4 vCPUs (AMD EPYC).", "HSE06 DFPT permittivity and Born charges with their ground state (14 atoms, 147 k-points, further k-points of its own for the field's response, spin-polarised): 18 min on 32 vCPUs (AMD EPYC).", "Together these used 22 vCPU-hours."]}}